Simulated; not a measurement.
{"material": "monolayer GaTe on Ni(110)", "family": "contacts to monolayer semiconductors", "design": {"channel": "GaTe", "contact": "Ni", "face": "(110)"}, "method": "r²SCAN+rVV10 with PAW at 420 eV and 0.1 eV of Gaussian smearing relaxes one sheet on a slab at least 6.5 Å thick, from a structure that the learned potential PET-MAD has chosen and relaxed. A metal's values are the mean of two thicknesses. The free sheet's band edges are HSE06's, with spin–orbit shifts from r²SCAN in VASP.", "check_against_measurements": {"summary": "Against published spectra of 18 monolayers on clean conductors (such as those of Bruix et al.), hole barriers were 0.20 eV off (root mean square, and 0.64 at worst), and the change from one channel to another 0.13 eV off, while three monolayer transistors' electron barriers (Xing et al. and Liu et al.) were 0.16 to 0.63 eV under the calculated ones. The change from one contact to another is much less sure: in those spectra it was 0.23 eV off, no better than predicting no change (0.20), and in devices, mostly of thicker flakes that were calculated as one sheet, it was 0.34 eV off against 0.42, a gain that rests on one laboratory's series, with only 5 of 14 large calculated changes measured at half their size or more. One more measured contact gave no result, as its relaxation didn't settle. A later comparison, with one spectrum each of MoSSe, WSSe, PtTe₂, phosphorene, arsenene and PbI₂ (such as that of Sakano et al.), was worse: their hole barriers were 0.38 eV off (0.73 for phosphorene), and a change of channel 0.41 eV, against 0.73 for predicting none. Beyond those, only the dichalcogenides of Mo and W, PtSe₂, InSe and GaSe were compared. The other properties, the metallic compounds and most of the other contacts weren't.", "properties": {"electron barrier": {"bar": "missed, with an error of 0.23 eV in a change of contact in spectra, against 0.20 for predicting no change, though it met the bar in devices and, over all the spectra, for a change of channel", "least_change_taken_as_resolved": "0.45 eV"}, "hole barrier": {"bar": "missed, with an error of 0.23 eV in a change of contact in spectra, against 0.20 for predicting no change, though it met the bar in devices and, over all the spectra, for a change of channel", "least_change_taken_as_resolved": "0.45 eV"}}, "failed": {"a barrier's change between two contacts, against spectra": "an error in a change of 0.23 eV, against a bar of 0.40 and 0.20 for predicting no change, though it beat that against devices"}}, "no_result": "The electrons did not reach self-consistency.", "run_times": ["starting structure from the learned potential PET-MAD, 2 runs (94 to 104 atoms): 111 to 115 s each on 16 vCPUs (AMD EPYC).", "r²SCAN+rVV10 relaxation in our DFT code (94 atoms): 922 s on 60 vCPUs (AMD EPYC).", "r²SCAN+rVV10 single point in our DFT code (94 atoms): 4,311 s on 60 vCPUs (Intel Xeon).", "r²SCAN+rVV10 relaxation in our DFT code, with no result: 8,807 s on 60 vCPUs (Intel Xeon).", "a step, with no result as it passed its time limit: 36,004 s on 60 vCPUs (Intel Xeon)."]}